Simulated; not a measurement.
{"formula": "C10H18O5", "space_group": "C2", "property": "refractive index and optical absorption", "method": {"name": "r²SCAN+rVV10 by independent particles, moved to HSE06's gap, without excitons, local fields, phonons or spin–orbit coupling", "program": "dft", "known_error": "In our tests on three crystals of molecules or rare-gas atoms the refractive index was 6 to 9% too high, partly because their relaxed cells are denser than the measured ones."}, "notes": ["The onsets rest on HSE06's gap, which is too narrow in such crystals, and leave out excitons, which lower a real edge and so take back much of that error, or reverse it. In our two tests, that gap lay 0.3 and 0.4 eV above the measured edge of absorption.", "Coordinates of k are in the reciprocal axes of the conventional cell.", "The remaining notes are on the crystal's structure and ground state.", "In a crystal of molecules, the gap in r²SCAN+rVV10 was typically 35 to 45% narrower than by G₀W₀ in our tests."], "values": {"refractive_index_at_long_wavelengths": 1.57, "electronic_permittivity": 2.46, "refractive_index_at_589_nm": 1.58, "refractive_index_at_589_nm_by_polarisation": {"nearly perpendicular to the bc plane": 1.56, "at 3° from c": 1.58, "along b": 1.6}, "birefringence_at_long_wavelengths": 0.034, "birefringence_at_589_nm": 0.035, "abbe_number": 76, "onset_of_direct_absorption_at_1_per_μm_eV": 7.28, "onset_above_band_gap_eV": 0.57, "onset_of_direct_absorption_at_10_per_μm_eV": 7.99, "direct_absorption_at_589_nm_per_μm": 0, "efficiency_of_an_ideal_solar_cell_0.5_μm_thick_by_direct_absorption_percent": 0.0}, "structure": {"cell": {"a": 8.691, "b": 6.716, "c": 17.679, "beta": 90.71}, "sites": [["C", "4c", 0.05, 0, 0.1639], ["C", "4c", 0.1164, 0.502, 0.6842], ["C", "4c", 0.1425, 0.5074, 0.1271], ["C", "4c", 0.1456, 0.4162, 0.6061], ["C", "4c", 0.159, 0.2848, 0.1204], ["C", "4c", 0.2138, 0.0162, 0.1973], ["C", "4c", 0.2133, 0.2172, 0.0429], ["C", "4c", 0.2219, 0.0048, 0.2826], ["C", "4c", 0.206, 0.0511, 0.6358], ["C", "4c", 0.2301, 0.7592, 0.3765], ["H", "4c", 0.0355, 0.9556, 0.7949], ["H", "4c", 0.0449, 0.8944, 0.1168], ["H", "4c", 0.0458, 0.4003, 0.7176], ["H", "4c", 0.052, 0.5574, 0.0882], ["H", "4c", 0.0439, 0.348, 0.5793], ["H", "4c", 0.0605, 0.6469, 0.6825], ["H", "4c", 0.1108, 0.5479, 0.1846], ["H", "4c", 0.1098, 0.0577, 0.6754], ["H", "4c", 0.1337, 0.2636, -0.0019], ["H", "4c", 0.1437, 0.7562, 0.4214], ["H", "4c", 0.1552, 0.1293, 0.306], ["H", "4c", 0.1621, 0.823, 0.5683], ["H", "4c", 0.1735, 0.7806, 0.9681], ["H", "4c", 0.2037, 0.4594, 0.3381], ["H", "4c", 0.2239, 0.0556, 0.0412], ["H", "4c", 0.2092, 0.4043, 0.8269], ["H", "4c", 0.2498, 0.5816, 0.1128], ["H", "4c", 0.248, 0.0274, 0.4852], ["O", "4c", 0.0152, 0.1965, 0.1385], ["O", "4c", 0.1569, 0.8202, 0.3068], ["O", "4c", 0.1558, 0.9693, 0.5656], ["O", "4c", 0.2023, 0.5757, 0.5613], ["O", "4c", 0.2373, 0.7126, 0.8229]], "relaxed_in": "r²SCAN+rVV10", "starting_structure": "a measured one from the Crystallography Open Database"}, "ground_state": {"method": "r²SCAN+rVV10", "program": "dft", "energy_above_hull_meV_per_atom": 179, "magnetic_order": "none"}, "notes_on_the_results": {"notes": ["Every transition is moved up by 1.22 eV, which makes the least direct gap 6.71 eV, as in HSE06. That is also its band gap.", "The transition across r²SCAN+rVV10's least direct gap, at the zone-boundary point k = (0, 0, 0.5), is forbidden or nearly so: its Kane energy 2|p|²/m is under 0.01 eV. No transition at that point up to 3.0 eV higher has a mean Kane energy of 1 eV.", "Direct absorption that is under 1 per μm, but can still matter in a thick piece, begins at the least direct gap of 6.71 eV.", "Some polarisation reaches 1 per μm at 7.08 eV, and at 7.54 eV all of them do, a spread of 0.46 eV. The first polarisation lies at 45° from c and the last at 41° from a, 85° apart.", "The remaining notes are on the crystal's structure and ground state.", "Its volume ends 6% smaller than in the measured structure from which it began. The calculation leaves out thermal and zero-point expansion."]}, "run_times": {"this_property": ["HSE06 single point with band energies (66 atoms, 15 k-points, bands at 6 k-points): 38 s on 16 vCPUs (AMD EPYC).", "r²SCAN+rVV10 single point with independent-particle optics (66 atoms, 48 k-points, 24-point k-mesh for the optics, 228 bands, k·p interpolation between the k-points): 71 s on 16 vCPUs (Intel Xeon).", "r²SCAN+rVV10 single point with independent-particle optics (66 atoms, 48 k-points, 1 k-point for the optics, 99 empty bands): 34 s on 16 vCPUs (AMD EPYC).", "Together these used 38 vCPU-minutes."]}}